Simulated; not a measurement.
{"material": "amorphous C₅₅Si₂₀N₁₈H₇ at 2.419 g/cm³", "family": "covalent amorphous films", "design": {"base": "C", "second": "Si", "second_percent": 20, "third": "N", "third_percent": 18, "fourth": "H", "fourth_percent": 7, "packing": 80}, "nominal_atomic_percent": {"C": 55.0, "H": 7.0, "N": 18.0, "Si": 20.0}, "method": "One cell of this glass, which learned potentials quenched from the melt and DFT then relaxed. One cell's values scatter about the glass's. Springs hindered gas molecules from forming while it was hot, and where there is Si they also hinder any O from bonding to C or H. The density is an input. So fast a quench leaves far more dangling bonds than a real film has, and the composition may really crystallise or unmix. VASP then calculated the cells in r²SCAN+rVV10 at one k-point, without spin. A cell counts as relaxed if no force is over 0.15 eV/Å. A learned potential proposes how the ions follow a strain or a field, and directions in which it slides are pinned. That can leave one cell's modulus a fifth too high. The moduli are Voigt's averages, an upper bound. Neighbours are counted within 0.4 Å of the sum of their covalent radii but not across four-membered rings, and their means are over the atoms other than hydrogen. The mean bond length averages each kind of bond's median, and leaves out bonds to hydrogen. The formation energy is from the elements' crystals and molecules, whose runs had their own cutoff and k-meshes, with no correction. The electrons' responses are plain r²SCAN's. The spectrum is of independent electrons on a finer mesh, with the empty bands raised by HSE06's shift. The index is at 633 nm, from ε∞ in a finite field, with that spectrum's dispersion. A defect's absorption can pull a cell's index below √ε∞.", "check_against_measurements": {"summary": "Against measurements on deposited films, at their measured densities, this method's mean error, and its root-mean-square error in a change, were: Young's modulus 15% high and 31% (9 cases, and 4 with no value); index 31% high and 76% (10 cases, and 7 with no value); dielectric constant κ 4% low and 23% (13 cases, and 1 with no value). Over amorphous materials of all sorts, they were 1% high and 2% for 50 bond lengths, and 1% high and 13% for 53 coordination numbers. The index did no better than predicting no change. No formation energy or thermal conductivity was compared.", "properties": {"Young's modulus": {"bar": "missed, with an error in a change of 31%, against a bar of 22% and 143% for predicting no change", "least_change_taken_as_resolved": "37%"}, "dielectric constant κ": {"bar": "missed, with an error in a change of 23%, against a bar of 15% and 40% for predicting no change", "least_change_taken_as_resolved": "27%"}, "mean bond length": {"bar": "missed, with an error in a change of 2.7% among films, against a bar of 2% and 22% for predicting no change", "least_change_taken_as_resolved": "4%"}, "mean coordination number": {"bar": "missed, with an error in a change of 13% (15% among films), against a bar of 10% and 69% for predicting no change", "least_change_taken_as_resolved": "17%"}}, "failed": {"refractive index": "an error in a change of 76%, against a bar of 3.5% and 18% for predicting no change"}}, "atoms_in_the_cell": {"C": 57, "H": 8, "N": 18, "Si": 21}, "density_g_per_cm3": 2.419, "youngs_modulus_gpa": 191.586, "mean_coordination": 3.229, "mean_bond_length_angstrom": 1.623, "formation_energy_ev_per_atom": 0.074, "pressure_gpa": 3.116, "bulk_modulus_gpa": 139.63, "shear_modulus_gpa": 75.35, "hse06_gap_between_levels_at_gamma_ev": 0.691, "failures": ["It gave no response to a field. Its gap in r²SCAN is under 0.25 eV, which is too narrow for a finite field."], "structure_from_the_learned_potential": {"cubic_cell_side_angstrom": 10.175, "positions_angstrom": {"C": [[5.33, 0.118, 1.703], [0.505, 4.069, 4.431], [0.006, 8.934, 6.989], [1.469, 4.446, 5.505], [9.566, 2.385, 1.979], [1.074, 7.59, 4.737], [0.662, 1.884, 8.928], [1.454, 1.042, 2.336], [9.409, 9.39, 8.108], [9.899, 9.439, 5.715], [1.424, 7.633, 8.412], [3.479, 3.335, 6.412], [8.885, 3.433, 8.784], [0.21, 5.285, 3.58], [3.333, 1.754, 3.759], [1.393, 5.596, 6.409], [5.637, 9.842, 0.316], [2.418, 2.68, 4.315], [3.582, 0.048, 9.224], [6.702, 1.971, 10.12], [0.944, 3.89, 0.769], [0.623, 2.153, 2.798], [6.039, 3.342, 4.498], [7.454, 3.353, 3.949], [1.462, 1.002, 8.711], [8.81, 0.181, 5.562], [8.291, 0.796, 6.711], [2.236, 5.928, 10.075], [6.71, 7.836, 8.748], [1.133, 6.968, 6.036], [4.192, 2.604, 8.743], [8.646, 0.397, 7.994], [10.162, 2.964, 0.751], [9.167, 5.721, 3.994], [2.803, 0.885, 2.794], [1.599, 5.325, 7.763], [2.523, 3.54, 5.444], [1.734, 6.303, 8.758], [0.837, 0.123, 1.514], [5.646, 0.991, 9.743], [1.135, 2.916, 3.779], [2.246, 10.042, 8.899], [8.023, 7.414, 8.371], [0.465, 8.827, 4.653], [5.853, 1.303, 2.197], [1.56, 8.76, 9.249], [3.422, 8.502, 0.941], [4.03, 2.91, 7.398], [8.709, 8.54, 9.026], [4.315, 9.1, 9.889], [4.428, 1.215, 9.157], [1.662, 4.821, 0.376], [9.154, 3.509, 7.46], [0.895, 7.848, 7.118], [9.721, 2.51, 9.559], [4.281, 3.628, 9.625], [6.739, 2.047, 1.424]], "H": [[1.784, 4.299, 8.054], [7.505, 1.531, 6.594], [3.17, 8.446, 4.381], [10.034, 2.984, 7.094], [6.076, 3.135, 5.578], [3.43, 6.219, 3.444], [4.253, 3.375, 0.506], [0.445, 9.327, 3.7]], "N": [[5.095, 6.077, 0.565], [2.858, 6.284, 2.584], [4.019, 8.84, 3.992], [6.11, 5.986, 3.19], [7.55, 7.477, 1.339], [0.404, 7.647, 1.871], [8.528, 6.522, 7.614], [4.727, 8.381, 6.567], [7.454, 4.569, 1.031], [8.595, 6.912, 3.728], [5.987, 0.554, 4.82], [4.393, 6.429, 8.016], [3.996, 5.799, 5.058], [8.391, 4.12, 6.518], [6.44, 5.976, 5.77], [6.471, 4.792, 8.482], [8.454, 9.645, 2.735], [6.753, 8.502, 4.639]], "Si": [[7.394, 5.386, 7.125], [3.852, 9.544, 2.43], [7.006, 6.916, 4.34], [8.369, 1.125, 9.663], [7.197, 8.625, 0.093], [7.304, 3.822, 9.615], [7.842, 3.263, 2.213], [5.238, 1.787, 3.894], [8.885, 7.951, 2.351], [7.554, 9.976, 4.261], [5.252, 9.182, 5.114], [4.962, 5.288, 9.163], [4.993, 8.063, 8.291], [1.277, 6.67, 3.07], [1.461, 8.727, 0.887], [5.383, 5.073, 4.471], [3.524, 6.678, 1.071], [4.643, 6.627, 6.323], [8.797, 4.111, 4.842], [9.213, 0.527, 1.566], [6.563, 6.003, 1.518]]}}, "structure_relaxed_by_dft": {"cubic_cell_side_angstrom": 10.175, "positions_angstrom": {"C": [[5.304, 0.158, 1.682], [0.521, 4.075, 4.407], [10.154, 8.93, 6.989], [1.481, 4.446, 5.49], [9.569, 2.358, 1.984], [1.062, 7.598, 4.727], [0.611, 1.839, 8.972], [1.438, 1.005, 2.349], [9.351, 9.385, 8.092], [9.898, 9.46, 5.704], [1.413, 7.621, 8.39], [3.482, 3.292, 6.411], [8.901, 3.465, 8.765], [0.199, 5.278, 3.548], [3.341, 1.737, 3.753], [1.405, 5.585, 6.384], [5.633, 9.843, 0.307], [2.429, 2.662, 4.31], [3.574, 0.048, 9.226], [6.719, 1.962, 10.086], [0.847, 3.973, 0.776], [0.62, 2.116, 2.82], [6.035, 3.347, 4.521], [7.467, 3.239, 3.954], [1.46, 1.012, 8.701], [8.804, 0.199, 5.554], [8.303, 0.844, 6.695], [2.239, 5.951, 10.086], [6.755, 7.89, 8.732], [1.101, 6.954, 6.014], [4.175, 2.605, 8.768], [8.638, 0.413, 7.978], [10.122, 3.001, 0.769], [9.167, 5.708, 3.995], [2.793, 0.851, 2.808], [1.66, 5.321, 7.741], [2.531, 3.509, 5.442], [1.757, 6.296, 8.734], [0.835, 0.122, 1.472], [5.652, 0.983, 9.713], [1.139, 2.906, 3.768], [2.253, 10.049, 8.87], [8.038, 7.384, 8.386], [0.468, 8.853, 4.646], [5.805, 1.353, 2.157], [1.573, 8.746, 9.224], [3.456, 8.493, 0.936], [4.025, 2.903, 7.422], [8.653, 8.54, 9.024], [4.327, 9.103, 9.885], [4.424, 1.218, 9.169], [1.599, 4.89, 0.392], [9.168, 3.499, 7.439], [0.865, 7.83, 7.1], [9.691, 2.53, 9.577], [4.222, 3.637, 9.648], [6.728, 2.05, 1.382]], "H": [[1.891, 4.301, 8.03], [7.52, 1.585, 6.57], [3.207, 8.382, 4.376], [10.059, 2.986, 7.069], [6.049, 3.128, 5.604], [3.431, 6.23, 3.481], [4.178, 3.396, 0.538], [0.486, 9.376, 3.704]], "N": [[5.11, 6.073, 0.574], [2.869, 6.299, 2.604], [4.045, 8.809, 3.988], [6.139, 5.979, 3.21], [7.552, 7.465, 1.357], [0.409, 7.663, 1.873], [8.541, 6.479, 7.641], [4.733, 8.405, 6.577], [7.45, 4.549, 1.037], [8.621, 6.932, 3.76], [5.983, 0.556, 4.796], [4.429, 6.449, 8.032], [3.997, 5.82, 5.066], [8.378, 4.103, 6.503], [6.444, 5.988, 5.788], [6.452, 4.777, 8.478], [8.444, 9.652, 2.725], [6.773, 8.508, 4.657]], "Si": [[7.392, 5.362, 7.133], [3.851, 9.525, 2.442], [7.035, 6.919, 4.363], [8.373, 1.113, 9.669], [7.193, 8.623, 0.133], [7.311, 3.821, 9.604], [7.852, 3.238, 2.22], [5.236, 1.811, 3.899], [8.888, 7.948, 2.374], [7.55, 10.0, 4.25], [5.264, 9.188, 5.12], [4.946, 5.278, 9.175], [5.004, 8.085, 8.294], [1.272, 6.66, 3.067], [1.484, 8.705, 0.883], [5.392, 5.077, 4.495], [3.536, 6.672, 1.08], [4.657, 6.646, 6.329], [8.788, 4.093, 4.827], [9.213, 0.526, 1.558], [6.575, 5.987, 1.534]]}}, "run_times": ["melt and quenches on learned NEPs in LAMMPS, and an anneal on PET-MAD-S 1.6, 6 runs (104 to 108 atoms): 3,337 to 6,574 s each on 4 vCPUs (AMD EPYC, Intel Xeon).", "r²SCAN+rVV10 relaxation in VASP, 6 runs (104 to 108 atoms): 299 to 715 s each on 16 vCPUs (AMD EPYC, Intel Xeon).", "r²SCAN response to a field in VASP (105 atoms): 864 s on 16 vCPUs (Intel Xeon).", "r²SCAN+rVV10 force constants in VASP (105 atoms): 843 s on 16 vCPUs (AMD EPYC).", "r²SCAN+rVV10 elastic constants in VASP, 6 runs (104 to 108 atoms): 644 to 1,191 s each on 16 vCPUs (AMD EPYC, Intel Xeon).", "HSE06 levels in VASP, 4 runs (104 to 105 atoms): 76 to 740 s each on 16 vCPUs (AMD EPYC).", "r²SCAN optical spectrum in VASP, 4 runs (104 to 105 atoms): 217 to 491 s each on 16 vCPUs (AMD EPYC, Intel Xeon).", "r²SCAN response to a field in VASP, with no result, 3 runs: 33 to 3,269 s each on 16 vCPUs (AMD EPYC, Intel Xeon)."]}